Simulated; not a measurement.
{"formula": "Ag3InHfTe4", "space_group": "P-43m", "property": "spin–orbit splittings at the band edges", "method": {"name": "r²SCAN with spin–orbit coupling", "program": "dft", "known_error": "In our tests on 11 semiconductors with no atom heavier than tellurium, r²SCAN's split-off energies were typically 5% under the measured ones (in Carrier and Wei, arXiv:cond-mat/0403409), while its gaps are usually too narrow, and its spin splittings have had only one test against measurement (Sakano et al., arXiv:1205.3005)."}, "notes": ["The bands, and so the gap, were made self-consistent with spin–orbit coupling, with no atom moved.", "Coordinates of k are in the reciprocal axes of the conventional cell.", "The remaining notes are on the crystal's structure and ground state.", "r²SCAN+rVV10 puts Cu's and Ag's filled d levels too high, so such a compound's gap is typically 0.6 to 1.1 eV too narrow, and can close."], "values": {"r²SCAN_gap_without_the_coupling_eV": 1.71, "r²SCAN_gap_with_the_coupling_eV": 1.67, "valence_top_at": "near k = (0.5, 0.15, 0)", "conduction_bottom_at": "near k = (0.5, 0.04, 0)", "valence_spin_splitting_meV": 5, "conduction_spin_splitting_meV": 45, "conduction_spin_splitting_coefficient_α_eV_Å": 0.58}, "structure": {"cell": {"a": 6.733}, "sites": [["Ag", "3c", 0, 0.5, 0.5], ["In", "1a", 0, 0, 0], ["Hf", "1b", 0.5, 0.5, 0.5], ["Te", "4e", 0.2669, 0.2669, 0.2669]], "relaxed_in": "r²SCAN+rVV10", "starting_structure": "a calculated one from the Open Quantum Materials Database"}, "ground_state": {"method": "r²SCAN+rVV10", "program": "dft", "energy_above_hull_meV_per_atom": 187, "magnetic_order": "none"}, "notes_on_the_results": {"notes": ["Without the coupling, neither edge is a threefold level that lies clear of the other bands, so no split-off energy is given.", "Spins at the valence edge: the band's two branches lie 4.8 meV apart. The edge lies 0.136 Å⁻¹ from X, where time reversal makes them meet, and 12 meV higher than the band there. That is more than the splitting, so the edge has been moved by something else, and no linear coefficient describes it. Close to X the band's branches part by 2αk, with α of 0.05 eV Å across [1 0 0] and next to nothing along it, which doesn't count as the edge's.", "Spins at the conduction edge: the band's two branches lie 45 meV apart. The edge lies 0.039 Å⁻¹ from X, where time reversal makes them meet, and 13 meV lower than the band there. Near X they part by 2αk, with a linear coefficient α of 0.58 eV Å across [1 0 0] and next to nothing along it. The spins turn the opposite way to k as k goes round the point, in Dresselhaus's pattern. Their component along any one axis makes up at most 50% of their squared length, with each direction of k weighted by its splitting squared. The points that are equivalent to it, or nearly, have other axes, and over them all the share is 33%. Rashba's pattern makes up 0% of the spins' squared length, with the same weights."]}, "run_times": {"this_property": ["r²SCAN single point, 2 runs (9 atoms): 7 s (32 k-points) and 12 s (128 k-points) on 4 vCPUs (AMD EPYC).", "r²SCAN single point with band energies, 2 runs (9 atoms, 32 k-points): 9 s (bands at 4 k-points) and 15 s (bands at 19 k-points) on 4 vCPUs (AMD EPYC).", "r²SCAN+SOC single point with band energies (9 atoms, 32 k-points, with a search for the band edges over many further k-points): 40 s on 16 vCPUs (AMD EPYC).", "Together these used 14 vCPU-minutes."]}}